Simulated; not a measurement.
{"formula": "CaSc2Pd4Ga", "space_group": "R-3m", "property": "relaxed structure and formation energy", "method": {"name": "r²SCAN", "program": "dft", "known_error": "On alloys and other crystals with few anions or none in our tests, it missed measured formation enthalpies by 0.05 eV per atom and volumes by 1.5% on average. Its competing phases and elements may have used any of our builds. Put on one zero, their energies agreed within 0.13 meV per atom in nine of ten, but about one magnetic run in fifty ended in another state."}, "notes": ["A learned potential took the relaxation's first steps, and DFT finished it. No distortion of lower symmetry was looked for, except any that an order of spins or orbitals brings, so the crystal may be unstable against one.", "The hull is built from a list of measured and predicted phases of these elements, in the same method. Most of those were relaxed by a learned potential and then loosely by DFT, which in a few left the potential's cell as it was.", "In our tests the cohesive energies of 22 transition metals missed by 0.4 eV per atom on average, and a compound carries its elements' errors in proportion.", "The states at the Fermi level are averaged over about 0.1 eV.", "A label such as Pd1 counts that element's sites, in the structure's order.", "Our list of phases has no other structure of this formula, so none was compared."], "values": {"formation_energy_eV_per_atom": -0.777, "energy_above_hull_meV_per_atom": 99, "cohesive_energy_eV_per_atom": 4.45, "band_gap_eV": 0.0, "states_at_fermi_level_per_eV_per_atom": 0.6, "unenhanced_sommerfeld_coefficient_mJ_per_K2_per_mol_of_atoms": 1.42, "density_g_per_cm3": 7.2, "volume_Å3_per_atom": 18.02, "magnetic_order": "none", "dimensions_of_bonding": 3, "is_polar": false, "nearest_neighbours_Å": {"Pd–Ga": 2.56, "Sc–Pd": 2.67, "Ca–Pd": 2.99}, "neighbours": {"Ca": "8 Pd (6 at 2.99 and 2 at 3.01 Å) and 6 Sc at 3.43 Å", "Sc": "7 Pd (1 at 2.67, 3 at 2.78 and 3 at 2.79 Å), 3 Ga at 3.19 Å and 3 Ca at 3.43 Å", "Pd1": "4 Sc (1 at 2.67 and 3 at 2.79 Å), 3 Ga at 2.81 Å, 1 Ca at 3.01 Å and 6 Pd (3 at 3.13 and 3 at 3.22 Å)", "Pd2": "1 Ga at 2.56 Å, 3 Sc at 2.78 Å, 3 Ca at 2.99 Å and 3 Pd at 3.13 Å", "Ga": "8 Pd (2 at 2.56 and 6 at 2.81 Å) and 6 Sc at 3.19 Å"}, "lowest_mixture_of_other_formulas": [{"formula": "Sc3Pd5", "space_group": "Cmcm", "share_of_atoms": 0.5, "formation_energy_eV_per_atom": -0.917, "structure_is_from": "OQMD"}, {"formula": "Ca2Pd2Ga", "space_group": "C2/c", "share_of_atoms": 0.312, "formation_energy_eV_per_atom": -0.8, "structure_is_from": "the Materials Project"}, {"formula": "ScPdGa", "space_group": "Pnma", "share_of_atoms": 0.188, "formation_energy_eV_per_atom": -0.892, "structure_is_from": "the Materials Project"}], "energy_above_that_mixture_meV_per_atom": 99}, "structure": {"cell": {"a": 4.61, "c": 23.497}, "sites": [["Ca", "3a", 0, 0, 0], ["Sc", "6c", 0, 0, 0.2414], ["Pd", "6c", 0, 0, 0.128], ["Pd", "6c", 0, 0, 0.3912], ["Ga", "3b", 0, 0, 0.5]], "relaxed_in": "r²SCAN", "before_relaxation": {"source": "a calculated one from the Alexandria database", "space_group": "R-3m", "cell": {"a": 4.622, "c": 24.006}, "sites": [["Ca", "3a", 0, 0, 0], ["Sc", "6c", 0, 0, 0.2412], ["Pd", "6c", 0, 0, 0.1283], ["Pd", "6c", 0, 0, 0.3922], ["Ga", "3b", 0, 0, 0.5]]}}, "notes_on_the_results": {"notes": ["The formation energy is relative to fcc Ca, hcp Sc (ferromagnetic in r²SCAN, unlike the real metal; the moments lower that metal by about 40 meV per Sc atom), fcc Pd (ferromagnetic in r²SCAN, unlike the real metal; the moments lower that metal by about 10 meV per Pd atom) and α-Ga.", "No lower state came from starting with parallel or opposed spins."]}, "run_times": {"relaxation_and_ground_state": ["The learned potential PET-MAD, first guess at the structure, which DFT may not use (8 atoms): 13 s on 4 vCPUs (AMD EPYC).", "r²SCAN single point, 9 runs: from 9 s (8 atoms, 256 k-points, spin-polarised, light settings) to 20 s (16 atoms, 128 k-points, spin-polarised, light settings) on 4 vCPUs, summing to 2.0 min.", "r²SCAN single point, 2 runs (16 atoms, 128 k-points, spin-polarised, light settings): 12 to 27 s each on 16 vCPUs.", "r²SCAN relaxation (8 atoms, 256 k-points, 7 steps): 29 s on 4 vCPUs (Intel Xeon).", "r²SCAN relaxation (8 atoms, 784 k-points, 5 steps): 10 s on 16 vCPUs (AMD EPYC).", "r²SCAN single point with band energies (8 atoms, 392 k-points, bands at 154 k-points): 7 s on 16 vCPUs (AMD EPYC).", "Together these used 26 vCPU-minutes."]}}